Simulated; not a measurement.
{"formula": "Mg2MnO2(BO3)", "space_group": "Pbam", "property": "magnetic ground state among collinear orders", "method": {"name": "r²SCAN+U (U = 1.7 eV on Mn)", "program": "dft", "known_error": "On oxides and halides with a U in our tests, it told rightly whether a magnet has a net moment or is an antiferromagnet in 158 of 184, missed measured ordered moments by 0.3 μB on average, and gave an order to 10 of 11 that really have none. Its competing phases and elements may have used one too. Put on one zero, their energies agreed within 0.13 meV per atom in nine of ten, but about one magnetic run in fifty ended in another state."}, "notes": ["The moments are spins alone, and a site's is that within a sphere whose radius is about 0.4 of its atom's shortest bond.", "A label such as O4 counts that element's sites, in the structure's order.", "In our tests on oxides, the gap in r²SCAN with a U missed measured ones by 0.5 eV on average, and was about as often too wide as too narrow."], "caution": "Some of these results are doubtful; see the notes after them.", "values": {"magnetic_order": "antiferromagnetic", "kind_of_order_is_decided_in_this_method": true, "net_moment_μB_per_formula_unit": 0.0, "site_moments_μB": {"Mn": [3.34, -3.34], "O4": [0.04, -0.04], "O5": [0.04, -0.04]}, "list_of_orders": [{"order": "the ground state's order (spins opposed in all of the Mn–Mn pairs at 2.95 Å, none at 5.31 Å, none at 5.55 Å and all at 5.71 Å)", "energy_meV_per_magnetic_atom": -41}, {"order": "spins opposed in all of the Mn–Mn pairs at 2.95 Å, all at 5.31 Å, all at 5.55 Å and none at 5.71 Å", "energy_meV_per_magnetic_atom": -40}, {"order": "spins opposed in all of the Mn–Mn pairs at 2.95 Å, none at 5.31 Å, all at 5.55 Å and half at 5.71 Å", "energy_meV_per_magnetic_atom": -39}, {"order": "spins opposed in all of the Mn–Mn pairs at 2.95 Å, all at 5.31 Å, none at 5.55 Å and half at 5.71 Å", "energy_meV_per_magnetic_atom": -39}, {"order": "parallel spins", "energy_meV_per_magnetic_atom": 0}]}, "structure": {"cell": {"a": 9.148, "b": 12.634, "c": 2.953}, "sites": [["Mg", "2a", 0, 0, 0], ["Mg", "2d", 0, 0.5, 0.5], ["Mg", "4g", 0.006, 0.2798, 0], ["Mn", "4h", 0.2424, 0.115, 0.5], ["B", "4h", 0.2198, 0.8598, 0.5], ["O", "4g", 0.1136, 0.1422, 0], ["O", "4g", 0.1184, 0.5787, 0], ["O", "4h", 0.1286, 0.3579, 0.5], ["O", "4h", 0.1411, 0.7662, 0.5], ["O", "4h", 0.1442, 0.954, 0.5]], "relaxed_in": "r²SCAN+U (U = 1.7 eV on Mn)", "starting_structure": "a guess, made by putting other elements into another crystal's structure, and relaxing or resizing it with learned potentials"}, "ground_state": {"method": "r²SCAN+U", "program": "dft", "energy_above_hull_meV_per_atom": 0}, "notes_on_the_results": {"notes": ["By their coarse meshes of k-points, the list's energies can be several meV off.", "Spins are opposed in all of the Mn–Mn pairs at 2.95 Å.", "This is the lowest state found from 13 collinear starts. The list's distances and energies, per Mn, are from rougher runs with fewer k-points, on the structure relaxed from parallel spins. With the two compared states relaxed and with the full k-points, this state lies 42 meV per Mn below parallel spins. The list leaves out further states, from −38 up.", "The electrons with a U may settle in several states, and this is the lowest that a search found in this cell."]}}